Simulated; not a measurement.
{"formula": "NaCu3Te2", "space_group": "R-3m", "property": "infrared spectrum", "method": {"name": "r²SCAN, from the harmonic vibrations at Γ and the Born charges", "program": "dft", "known_error": "In our tests of r²SCAN on 200 measured infrared and Raman lines of 41 crystals, half of the frequencies were within 1.6% and nine in ten within 7%, soft ones worst, but no intensity was compared with a measurement."}, "notes": ["By symmetry, the optical modes are 2A1g + 2Eg, seen in Raman spectra alone; and 3A2u + 3Eu, seen in infrared spectra alone.", "Only a few kinds of bond are examined in naming a mode's motion, so it may also stretch others.", "The lines are at their harmonic, transverse frequencies. Stability away from Γ wasn't calculated. Intensities are areas, averaged over directions and for a mole of the formula as it's written. A relative one has the largest as 100, and is null where symmetry forbids the line. Brackets give the direction of the field that is absorbed. Only the main shares of the kinetic energy are given.", "The values leave out spin–orbit coupling.", "The remaining notes are on the crystal's structure and ground state.", "r²SCAN puts Cu's and Ag's filled d levels too high, so such a compound's gap is typically 0.6 to 1.1 eV too narrow, and can close.", "With spin–orbit coupling a gap in r²SCAN is usually too narrow, so it needn't be nearer the real one than the gap without."], "caution": "Some of these results are doubtful; see the notes after them.", "values": {"infrared_active_lines": 6, "strongest_line_cm-1": 120, "its_intensity_km_per_mol": 201, "total_intensity_km_per_mol": 676, "highest_polar_longitudinal_frequency_cm-1": 203, "lines": [{"frequency_cm-1": 30, "symmetry": "Eg", "relative_intensity": null, "raman_active": true, "kinetic_energy": "Te 78%, Cu 22%"}, {"frequency_cm-1": 44, "symmetry": "A2u (∥ c)", "relative_intensity": 9, "raman_active": false, "kinetic_energy": "Cu 93%", "motion": "stretches Cu–Te"}, {"frequency_cm-1": 62, "symmetry": "Eu (⊥ c)", "relative_intensity": 98, "raman_active": false, "kinetic_energy": "Cu 61%, Te 31%", "motion": "stretches Cu–Te"}, {"frequency_cm-1": 104, "symmetry": "A1g", "relative_intensity": null, "raman_active": true, "kinetic_energy": "Cu 79%, Te 21%"}, {"frequency_cm-1": 120, "symmetry": "Eu (⊥ c)", "relative_intensity": 100, "raman_active": false, "kinetic_energy": "Na 85%"}, {"frequency_cm-1": 142, "symmetry": "Eg", "relative_intensity": null, "raman_active": true, "kinetic_energy": "Cu 78%, Te 22%", "motion": "stretches Cu–Te"}, {"frequency_cm-1": 147, "symmetry": "A1g", "relative_intensity": null, "raman_active": true, "kinetic_energy": "Te 79%, Cu 21%"}, {"frequency_cm-1": 148, "symmetry": "A2u (∥ c)", "relative_intensity": 65, "raman_active": false, "kinetic_energy": "Cu 51%, Te 39%", "motion": "stretches Cu–Te"}, {"frequency_cm-1": 157, "symmetry": "Eu (⊥ c)", "relative_intensity": 4, "raman_active": false, "kinetic_energy": "Cu 93%"}, {"frequency_cm-1": 176, "symmetry": "A2u (∥ c)", "relative_intensity": 59, "raman_active": false, "kinetic_energy": "Na 84%, Cu 15%"}]}, "structure": {"cell": {"a": 4.246, "c": 23.777}, "sites": [["Na", "3a", 0, 0, 0], ["Cu", "3b", 0, 0, 0.5], ["Cu", "6c", 0, 0, 0.1338], ["Te", "6c", 0, 0, 0.2458]], "relaxed_in": "r²SCAN", "starting_structure": "a calculated one from the Materials Project"}, "ground_state": {"method": "r²SCAN", "program": "dft", "energy_above_hull_meV_per_atom": 59, "magnetic_order": "none"}, "notes_on_the_results": {"notes": ["The second strongest line, at 62 cm⁻¹, is 98% as strong as the strongest, so a small error could make them change places.", "The Born charges, as means over directions and each element's atoms, are 1.41 for Na, 1.00 for Cu and −2.20 for Te. A line's dipole needn't follow from the mean Born charges, since their principal values run from 1.05 to 2.13 for Na and from 0.51 to 1.77 for Cu.", "The remaining notes are on the crystal's structure and ground state.", "The crystal's relaxation began in space group R3m with 6 atoms in the primitive cell, and ended within 0.03 Å of the higher symmetry of space group R-3m.", "Another structure of this formula, one from Alexandria in space group C2/m, lies 24 meV per atom below the crystal."]}, "run_times": {"this_property": ["r²SCAN DFPT Γ-point phonons, permittivity and Born charges with their ground state (6 atoms, 392 k-points, further k-points of its own for the field's response): 5.4 min on 4 vCPUs (AMD EPYC 9R14)."]}}